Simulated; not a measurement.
{"formula": "ZnS", "space_group": "P3m1", "property": "refractive index and optical absorption", "method": {"name": "r²SCAN by independent particles, moved to HSE06's gap, without excitons, local fields, phonons or spin–orbit coupling", "program": "dft", "known_error": "In our tests on 54 crystals with direct gaps over 1.2 eV, it missed the refractive index measured below the gap by 3% on average, while Abbe numbers were about a quarter too high, and absorption near the edge was often only half the measured."}, "notes": ["The onsets share the error of HSE06's gap. In our tests on 150 semiconductors to which it gave 1 to 4 eV, HSE06 missed the measured gap by 0.3 eV on average, and was up to about 1 eV too narrow in ionic ones.", "The remaining notes are on the crystal's structure and ground state.", "The gap in r²SCAN is typically 20 to 30% too narrow, by our tests."], "structure": {"cell": {"a": 3.809, "c": 49.843}, "sites": [["Zn", "1a", 0, 0, 0], ["Zn", "1a", 0, 0, 0.125], ["Zn", "1a", 0, 0, 0.2501], ["Zn", "1a", 0, 0, 0.3751], ["Zn", "1a", 0, 0, 0.625], ["Zn", "1a", 0, 0, 0.7501], ["Zn", "1b", "1/3", "2/3", 0.0625], ["Zn", "1b", "1/3", "2/3", 0.3126], ["Zn", "1b", "1/3", "2/3", 0.5001], ["Zn", "1b", "1/3", "2/3", 0.6876], ["Zn", "1b", "1/3", "2/3", 0.8751], ["Zn", "1c", "2/3", "1/3", 0.1876], ["Zn", "1c", "2/3", "1/3", 0.4376], ["Zn", "1c", "2/3", "1/3", 0.5626], ["Zn", "1c", "2/3", "1/3", 0.8125], ["Zn", "1c", "2/3", "1/3", 0.9376], ["S", "1a", 0, 0, 0.0782], ["S", "1a", 0, 0, 0.2033], ["S", "1a", 0, 0, 0.3283], ["S", "1a", 0, 0, 0.5782], ["S", "1a", 0, 0, 0.7033], ["S", "1a", 0, 0, 0.9532], ["S", "1b", "1/3", "2/3", 0.0156], ["S", "1b", "1/3", "2/3", 0.2657], ["S", "1b", "1/3", "2/3", 0.4532], ["S", "1b", "1/3", "2/3", 0.6407], ["S", "1b", "1/3", "2/3", 0.8282], ["S", "1c", "2/3", "1/3", 0.1407], ["S", "1c", "2/3", "1/3", 0.3908], ["S", "1c", "2/3", "1/3", 0.5158], ["S", "1c", "2/3", "1/3", 0.7657], ["S", "1c", "2/3", "1/3", 0.8908]], "relaxed_in": "r²SCAN", "starting_structure": "a calculated one from the Materials Project"}, "values": {"refractive_index_at_long_wavelengths": 2.28, "electronic_permittivity": 5.21, "refractive_index_at_589_nm": 2.37, "birefringence_at_long_wavelengths": 0.006, "birefringence_at_589_nm": 0.007, "abbe_number": 20, "onset_of_direct_absorption_at_1_per_μm_eV": 3.43, "onset_above_band_gap_eV": 0.03, "onset_of_direct_absorption_at_10_per_μm_eV": 4.65, "direct_absorption_at_589_nm_per_μm": 0, "efficiency_of_an_ideal_solar_cell_0.5_μm_thick_by_direct_absorption_percent": 1.5}, "measured": ["Measured on ZnS (phase not stated): electronic permittivity 5.1 (square of refractive index).", "Measured on ZnS (cubic, F-43m): electronic permittivity 5.13.", "Measured on ZnS (phase not stated): electronic permittivity 5.1.", "Measured on ZnS (zincblende, F-43m): refractive index 2.25 (at 10600 nm).", "Measured on ZnS (cubic, F-43m): refractive index 2.36 (polycrystal, at 600 nm, CVD, hot isostatically pressed, multispectral grade).", "Measured on ZnS (zincblende, F-43m): refractive index 2.3.", "Measured on ZnS (wurtzite, P63mc): size of the birefringence 0.02.", "Measured on ZnS (wurtzite, P63mc): size of the birefringence 0.004 (single crystal, at 1400 nm)."], "ground_state": {"method": "r²SCAN", "program": "dft", "energy_above_hull_meV_per_atom": 0, "magnetic_order": "none"}, "notes_on_the_results": {"notes": ["Every transition is moved up by 0.67 eV, which makes the least direct gap 3.40 eV, as in HSE06. That is also its band gap.", "The transition across r²SCAN's least direct gap, at Γ, is allowed: its Kane energy 2|p|²/m is 7.21 eV, as a mean over polarisations (11 across c and 0.00 along c). That is summed over the 2 transitions within about 0.03 eV of the lowest. Another strong transition lies only 0.03 eV higher, and isn't counted.", "The polarisations' onsets lie close together: their spread, from where one reaches 1 per μm to where all do, is 0.03 eV.", "Up to 10 eV, the mean ε₂, smoothed by 0.1 eV, has a peak of 13 at 7.1 eV."]}, "run_times": {"this_property": ["HSE06 single point with band energies (32 atoms, 36 k-points, bands at 1 k-point): 63 s on 32 vCPUs (AMD EPYC).", "r²SCAN single point with independent-particle optics, 2 runs (32 atoms, 64 k-points): 27 s (1 k-point for the optics, 57 empty bands) and 21 min (121 empty bands, k·p interpolation between the k-points) on 16 vCPUs (AMD EPYC).", "Together these used 6.2 vCPU-hours."]}}